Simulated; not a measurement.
{"material": "Hg₀.₀₆₂₅Mg₀.₉₃₇₅S/Si₀.₀₉₃₇₅Ge₀.₉₀₆₂₅ on Ge(110)", "family": "junctions between semiconductors of different families", "design": {"substrate": "Ge", "face": "110", "first": "Hg0.0625Mg0.9375S", "second": "Si0.09375Ge0.90625"}, "junction": "Hg₀.₀₆₂₅Mg₀.₉₃₇₅S/Si₀.₀₉₃₇₅Ge₀.₉₀₆₂₅ on Ge(110)", "substrate": "Ge", "face": "110", "method": "VASP. Each layer is strained to the substrate's lattice and relaxed in r²SCAN+rVV10. Its band edges are HSE06's, plus the shift that spin–orbit coupling gives the valence edge in r²SCAN. A superlattice of the two, relaxed in r²SCAN, lines them up. An alloy's conduction edge is the centre of its lowest unfolded valley. Its valence edge comes from the centre of its cell's three top levels, split again by the standard three-band formula, with its parents' calculated splitting under this strain and the cell's own strength of spin–orbit coupling.", "check_against_measurements": {"summary": "Against 14 measured junctions between families, the barrier for holes missed by 0.38 eV on average and by up to 0.75. Ten have germanium or its tin alloy as one side, six of them from one laboratory, and all ten steps came out too large in size. Only two join a III–V to a II–VI, and both came out about 0.2 eV too small. The other two, with silicon and copper chloride, came out 0.6 eV too small, and silicon-rich layers were left out of these rules after that was seen. Ten were measured on (001), where the offset depends on the interface's make-up, and all were calculated on (110). Barriers for electrons missed by 0.34 on average, their changes were no better than predicting none, and the gaps weren't scored.", "properties": {"barrier for holes": {"bar": "missed, with values 0.38 eV off on average against a bar of 0.34, though its error in a change is 0.17 where predicting no change has 0.49", "least_change_taken_as_resolved": "0.65 eV"}}, "failed": {"barrier for electrons": "an error in a change of 0.34 eV, against a bar of 0.17 and 0.33 for predicting no change"}}, "limits": "The atoms are at rest and the interfaces abrupt. Each layer is taken as coherent and uniform, whether or not it could be grown so. This method's gaps are mostly too small, by up to about 0.3 eV in cubic III–V compounds, 0.5 in cubic II–VI ones and 0.9 in ZnO, so it can close a narrow gap that is really open. Real interfaces between families mix and dope each other, which is left out. Against the centre of the top levels in cells of 256 atoms, in r²SCAN without spin–orbit coupling, an alloy's valence edge was mostly within 0.04 eV, but up to 0.12 too low in alloys of very unlike anions, whose highest, partly localised level lay up to 0.18 above it. The small cell also mixes the valleys, so the conduction edge can lie 0.3 eV above the cell's lowest level, and is then uncertain by about 0.1.", "definition": "A barrier is the step in energy that a carrier meets in passing from the first layer into the second, as the mean of the superlattice's two interfaces. For electrons it is the second layer's conduction edge less the first's, and for holes the first layer's valence edge less the second's.", "barriers_eV": {"HSE06": {"electrons": -0.126, "holes": -2.861}, "HSE06 with spin–orbit coupling": {"electrons": -0.126, "holes": -2.918}}, "alignment_as_calculated": "of type I, with both carriers in the second layer, though its smaller barrier is near enough to zero for the method's error to change the type", "first_layer": {"material": "Hg0.0625Mg0.9375S", "cell": "one special quasirandom structure of 32 atoms", "unstrained_a_by_Vegards_law_A": 5.663, "mean_strain_in_plane_percent": -0.23, "strain_along_growth_axis_percent": 0.22, "mean_tensile_stress_in_plane_GPa": -0.3, "mean_bond_lengths_A": {"Hg–S": 2.557, "Mg–S": 2.444}, "band_gap_eV": {"HSE06": 3.813, "HSE06 with spin–orbit coupling": 3.793}, "HSE06_valleys_above_conduction_edge_eV": {"Γ": [0.0], "X": [0.81, 0.81, 0.8], "Δ": [1.0, 1.0, 0.98], "L": [1.98, 1.98, 1.95, 1.95]}, "splitting_of_top_two_valence_bands_from_its_parents_under_this_strain_eV": 0.016, "small_cells_own_highest_level_above_the_valence_edge_eV": 0.037, "structure_before_relaxing": {"cell_A": [[7.99, 0.0, 0.0], [0.0, 11.3, 0.0], [0.0, 0.0, 8.02]], "symbols": ["Hg", "S", "Mg", "S", "Mg", "S", "Mg", "S", "Mg", "S", "Mg", "S", "Mg", "S", "Mg", "S", "Mg", "S", "Mg", "S", "Mg", "S", "Mg", "S", "Mg", "S", "Mg", "S", "Mg", "S", "Mg", "S"], "positions_A": [[0.0, 0.0, 1.002], [0.0, 1.412, 3.007], [1.998, 2.825, 3.007], [1.998, 4.238, 1.002], [0.0, 0.0, 5.012], [0.0, 1.412, 7.017], [1.998, 2.825, 7.017], [1.998, 4.238, 5.012], [0.0, 5.65, 1.002], [0.0, 7.062, 3.007], [1.998, 8.475, 3.007], [1.998, 9.888, 1.002], [0.0, 5.65, 5.012], [0.0, 7.062, 7.017], [1.998, 8.475, 7.017], [1.998, 9.888, 5.012], [3.995, 0.0, 1.002], [3.995, 1.412, 3.007], [5.993, 2.825, 3.007], [5.993, 4.238, 1.002], [3.995, 0.0, 5.012], [3.995, 1.412, 7.017], [5.993, 2.825, 7.017], [5.993, 4.238, 5.012], [3.995, 5.65, 1.002], [3.995, 7.062, 3.007], [5.993, 8.475, 3.007], [5.993, 9.888, 1.002], [3.995, 5.65, 5.012], [3.995, 7.062, 7.017], [5.993, 8.475, 7.017], [5.993, 9.888, 5.012]]}, "structure_after_relaxing": {"cell_A": [[7.99, 0.0, 0.0], [0.0, 11.3, 0.0], [0.0, 0.0, 8.027]], "symbols": ["Hg", "S", "Mg", "S", "Mg", "S", "Mg", "S", "Mg", "S", "Mg", "S", "Mg", "S", "Mg", "S", "Mg", "S", "Mg", "S", "Mg", "S", "Mg", "S", "Mg", "S", "Mg", "S", "Mg", "S", "Mg", "S"], "positions_A": [[-0.0, -0.002, 1.003], [-0.0, 1.47, 3.096], [2.003, 2.851, 3.03], [1.995, 4.226, 1.003], [0.0, -0.029, 5.017], [0.0, 1.47, 6.937], [2.004, 2.851, 7.003], [2.001, 4.267, 5.017], [0.0, 5.638, 1.003], [0.0, 7.055, 3.005], [2.001, 8.453, 3.031], [2.081, 9.814, 1.003], [-0.0, 5.669, 5.017], [-0.0, 7.055, 7.028], [2.0, 8.453, 7.002], [2.006, 9.881, 5.017], [3.995, 0.026, 1.003], [3.995, 1.425, 3.013], [5.987, 2.851, 3.03], [5.995, 4.226, 1.003], [3.995, 0.019, 5.017], [3.995, 1.425, 7.02], [5.987, 2.851, 7.004], [5.99, 4.267, 5.017], [3.995, 5.633, 1.004], [3.995, 7.042, 3.008], [5.99, 8.453, 3.031], [5.909, 9.814, 1.003], [3.995, 5.67, 5.017], [3.995, 7.042, 7.026], [5.99, 8.453, 7.002], [5.984, 9.881, 5.017]]}}, "second_layer": {"material": "Si0.09375Ge0.90625", "cell": "one special quasirandom structure of 32 atoms", "unstrained_a_by_Vegards_law_A": 5.63, "mean_strain_in_plane_percent": 0.36, "strain_along_growth_axis_percent": -0.21, "mean_tensile_stress_in_plane_GPa": 0.7, "mean_bond_lengths_A": {"Ge–Ge": 2.449, "Si–Ge": 2.413, "Si–Si": 2.373}, "band_gap_eV": {"HSE06": 0.825, "HSE06 with spin–orbit coupling": 0.749}, "HSE06_valleys_above_conduction_edge_eV": {"L": [0.02, 0.0, 0.06, 0.07], "Δ": [0.18, 0.18, 0.19], "Γ": [0.26], "X": [0.32, 0.34, 0.31]}, "splitting_of_top_two_valence_bands_from_its_parents_under_this_strain_eV": 0.029, "small_cells_own_highest_level_above_the_valence_edge_eV": 0.006, "structure_before_relaxing": {"cell_A": [[7.99, 0.0, 0.0], [0.0, 11.3, 0.0], [0.0, 0.0, 7.945]], "symbols": ["Si", "Si", "Ge", "Ge", "Ge", "Ge", "Si", "Ge", "Ge", "Ge", "Ge", "Ge", "Ge", "Ge", "Ge", "Ge", "Ge", "Ge", "Ge", "Ge", "Ge", "Ge", "Ge", "Ge", "Ge", "Ge", "Ge", "Ge", "Ge", "Ge", "Ge", "Ge"], "positions_A": [[0.0, 0.0, 0.993], [0.0, 1.412, 2.979], [1.998, 2.825, 2.979], [1.998, 4.238, 0.993], [0.0, 0.0, 4.966], [0.0, 1.412, 6.952], [1.998, 2.825, 6.952], [1.998, 4.238, 4.966], [0.0, 5.65, 0.993], [0.0, 7.062, 2.979], [1.998, 8.475, 2.979], [1.998, 9.888, 0.993], [0.0, 5.65, 4.966], [0.0, 7.062, 6.952], [1.998, 8.475, 6.952], [1.998, 9.888, 4.966], [3.995, 0.0, 0.993], [3.995, 1.412, 2.979], [5.993, 2.825, 2.979], [5.993, 4.238, 0.993], [3.995, 0.0, 4.966], [3.995, 1.412, 6.952], [5.993, 2.825, 6.952], [5.993, 4.238, 4.966], [3.995, 5.65, 0.993], [3.995, 7.062, 2.979], [5.993, 8.475, 2.979], [5.993, 9.888, 0.993], [3.995, 5.65, 4.966], [3.995, 7.062, 6.952], [5.993, 8.475, 6.952], [5.993, 9.888, 4.966]]}, "structure_after_relaxing": {"cell_A": [[7.99, 0.0, 0.0], [0.0, 11.3, 0.0], [0.0, 0.0, 7.946]], "symbols": ["Si", "Si", "Ge", "Ge", "Ge", "Ge", "Si", "Ge", "Ge", "Ge", "Ge", "Ge", "Ge", "Ge", "Ge", "Ge", "Ge", "Ge", "Ge", "Ge", "Ge", "Ge", "Ge", "Ge", "Ge", "Ge", "Ge", "Ge", "Ge", "Ge", "Ge", "Ge"], "positions_A": [[0.004, 0.025, 1.015], [0.001, 1.393, 2.954], [1.967, 2.795, 2.975], [1.994, 4.211, 0.97], [0.004, 0.026, 4.944], [0.027, 1.415, 6.98], [1.993, 2.818, 6.956], [1.989, 4.205, 4.988], [0.005, 5.642, 0.989], [0.005, 7.058, 2.98], [1.993, 8.479, 2.976], [1.966, 9.918, 0.998], [0.005, 5.641, 4.97], [-0.0, 7.065, 6.952], [1.988, 8.486, 6.957], [1.992, 9.895, 4.962], [3.99, 0.004, 0.99], [3.995, 1.415, 2.979], [6.024, 2.794, 2.975], [5.997, 4.234, 0.996], [3.99, 0.004, 4.97], [3.968, 1.437, 6.953], [5.997, 2.817, 6.956], [6.002, 4.227, 4.962], [3.991, 5.636, 0.993], [3.991, 7.064, 2.975], [5.997, 8.479, 2.976], [6.023, 9.924, 0.994], [3.991, 5.635, 4.966], [3.995, 7.071, 6.957], [6.002, 8.486, 6.957], [5.997, 9.902, 4.967]]}}, "superlattice_before_relaxing": {"cell_A": [[7.99, 0.0, 0.0], [0.0, 11.3, 0.0], [0.0, 0.0, 31.945]], "symbols": ["Hg", "S", "Mg", "S", "Mg", "S", "Mg", "S", "Mg", "S", "Mg", "S", "Mg", "S", "Mg", "S", "Mg", "S", "Mg", "S", "Mg", "S", "Mg", "S", "Mg", "S", "Mg", "S", "Mg", "S", "Mg", "S", "Hg", "S", "Mg", "S", "Mg", "S", "Mg", "S", "Mg", "S", "Mg", "S", "Mg", "S", "Mg", "S", "Mg", "S", "Mg", "S", "Mg", "S", "Mg", "S", "Mg", "S", "Mg", "S", "Mg", "S", "Mg", "S", "Si", "Si", "Ge", "Ge", "Ge", "Ge", "Si", "Ge", "Ge", "Ge", "Ge", "Ge", "Ge", "Ge", "Ge", "Ge", "Ge", "Ge", "Ge", "Ge", "Ge", "Ge", "Ge", "Ge", "Ge", "Ge", "Ge", "Ge", "Ge", "Ge", "Ge", "Ge", "Si", "Si", "Ge", "Ge", "Ge", "Ge", "Si", "Ge", "Ge", "Ge", "Ge", "Ge", "Ge", "Ge", "Ge", "Ge", "Ge", "Ge", "Ge", "Ge", "Ge", "Ge", "Ge", "Ge", "Ge", "Ge", "Ge", "Ge", "Ge", "Ge", "Ge", "Ge"], "positions_A": [[7.99, 11.298, 1.003], [7.99, 1.47, 3.096], [2.003, 2.851, 3.03], [1.995, 4.226, 1.003], [0.0, 11.271, 5.017], [0.0, 1.47, 6.937], [2.004, 2.851, 7.003], [2.001, 4.267, 5.017], [0.0, 5.638, 1.003], [0.0, 7.055, 3.005], [2.001, 8.453, 3.031], [2.081, 9.814, 1.003], [7.99, 5.669, 5.017], [7.99, 7.055, 7.028], [2.0, 8.453, 7.002], [2.006, 9.881, 5.017], [3.995, 0.026, 1.003], [3.995, 1.425, 3.013], [5.987, 2.851, 3.03], [5.995, 4.226, 1.003], [3.995, 0.019, 5.017], [3.995, 1.425, 7.02], [5.987, 2.851, 7.004], [5.99, 4.267, 5.017], [3.995, 5.633, 1.004], [3.995, 7.042, 3.008], [5.99, 8.453, 3.031], [5.909, 9.814, 1.003], [3.995, 5.67, 5.017], [3.995, 7.042, 7.026], [5.99, 8.453, 7.002], [5.984, 9.881, 5.017], [7.99, 11.298, 9.03], [7.99, 1.47, 11.123], [2.003, 2.851, 11.056], [1.995, 4.226, 9.03], [0.0, 11.271, 13.043], [0.0, 1.47, 14.964], [2.004, 2.851, 15.03], [2.001, 4.267, 13.043], [0.0, 5.638, 9.03], [0.0, 7.055, 11.032], [2.001, 8.453, 11.058], [2.081, 9.814, 9.03], [7.99, 5.669, 13.043], [7.99, 7.055, 15.055], [2.0, 8.453, 15.029], [2.006, 9.881, 13.043], [3.995, 0.026, 9.03], [3.995, 1.425, 11.04], [5.987, 2.851, 11.057], [5.995, 4.226, 9.03], [3.995, 0.019, 13.043], [3.995, 1.425, 15.047], [5.987, 2.851, 15.03], [5.99, 4.267, 13.043], [3.995, 5.633, 9.031], [3.995, 7.042, 11.035], [5.99, 8.453, 11.058], [5.909, 9.814, 9.03], [3.995, 5.67, 13.044], [3.995, 7.042, 15.053], [5.99, 8.453, 15.029], [5.984, 9.881, 13.043], [0.004, 0.025, 17.068], [0.001, 1.393, 19.008], [1.967, 2.795, 19.028], [1.994, 4.211, 17.023], [0.004, 0.026, 20.997], [0.027, 1.415, 23.033], [1.993, 2.818, 23.01], [1.989, 4.205, 21.042], [0.005, 5.642, 17.042], [0.005, 7.058, 19.033], [1.993, 8.479, 19.029], [1.966, 9.918, 17.052], [0.005, 5.641, 21.023], [7.99, 7.065, 23.006], [1.988, 8.486, 23.01], [1.992, 9.895, 21.016], [3.99, 0.004, 17.043], [3.995, 1.415, 19.032], [6.024, 2.794, 19.028], [5.997, 4.234, 17.05], [3.99, 0.004, 21.023], [3.968, 1.437, 23.006], [5.997, 2.817, 23.009], [6.002, 4.227, 21.015], [3.991, 5.636, 17.047], [3.991, 7.064, 19.029], [5.997, 8.479, 19.029], [6.023, 9.924, 17.047], [3.991, 5.635, 21.019], [3.995, 7.071, 23.01], [6.002, 8.486, 23.01], [5.997, 9.902, 21.02], [0.004, 0.025, 25.014], [0.001, 1.393, 26.953], [1.967, 2.795, 26.974], [1.994, 4.211, 24.969], [0.004, 0.026, 28.943], [0.027, 1.415, 30.979], [1.993, 2.818, 30.955], [1.989, 4.205, 28.987], [0.005, 5.642, 24.988], [0.005, 7.058, 26.978], [1.993, 8.479, 26.975], [1.966, 9.918, 24.997], [0.005, 5.641, 28.969], [7.99, 7.065, 30.951], [1.988, 8.486, 30.956], [1.992, 9.895, 28.961], [3.99, 0.004, 24.989], [3.995, 1.415, 26.978], [6.024, 2.794, 26.974], [5.997, 4.234, 24.995], [3.99, 0.004, 28.969], [3.968, 1.437, 30.952], [5.997, 2.817, 30.955], [6.002, 4.227, 28.961], [3.991, 5.636, 24.992], [3.991, 7.064, 26.974], [5.997, 8.479, 26.975], [6.023, 9.924, 24.993], [3.991, 5.635, 28.965], [3.995, 7.071, 30.956], [6.002, 8.486, 30.956], [5.997, 9.902, 28.966]]}, "superlattice_after_relaxing": {"cell_A": [[7.99, 0.0, 0.0], [0.0, 11.3, 0.0], [0.0, 0.0, 31.945]], "symbols": ["Hg", "S", "Mg", "S", "Mg", "S", "Mg", "S", "Mg", "S", "Mg", "S", "Mg", "S", "Mg", "S", "Mg", "S", "Mg", "S", "Mg", "S", "Mg", "S", "Mg", "S", "Mg", "S", "Mg", "S", "Mg", "S", "Hg", "S", "Mg", "S", "Mg", "S", "Mg", "S", "Mg", "S", "Mg", "S", "Mg", "S", "Mg", "S", "Mg", "S", "Mg", "S", "Mg", "S", "Mg", "S", "Mg", "S", "Mg", "S", "Mg", "S", "Mg", "S", "Si", "Si", "Ge", "Ge", "Ge", "Ge", "Si", "Ge", "Ge", "Ge", "Ge", "Ge", "Ge", "Ge", "Ge", "Ge", "Ge", "Ge", "Ge", "Ge", "Ge", "Ge", "Ge", "Ge", "Ge", "Ge", "Ge", "Ge", "Ge", "Ge", "Ge", "Ge", "Si", "Si", "Ge", "Ge", "Ge", "Ge", "Si", "Ge", "Ge", "Ge", "Ge", "Ge", "Ge", "Ge", "Ge", "Ge", "Ge", "Ge", "Ge", "Ge", "Ge", "Ge", "Ge", "Ge", "Ge", "Ge", "Ge", "Ge", "Ge", "Ge", "Ge", "Ge"], "positions_A": [[7.998, 11.429, 0.75], [7.991, 1.217, 3.182], [1.997, 2.537, 3.037], [1.995, 4.024, 0.979], [0.002, 11.018, 5.061], [0.003, 1.213, 6.989], [2.014, 2.581, 7.0], [2.012, 3.995, 5.002], [-0.015, 5.496, 1.076], [0.005, 6.806, 3.119], [1.992, 8.212, 3.026], [2.021, 9.67, 1.048], [7.993, 5.375, 5.083], [7.993, 6.799, 7.061], [2.002, 8.197, 7.006], [2.002, 9.622, 5.027], [3.995, -0.186, 1.088], [3.999, 1.168, 3.115], [5.997, 2.55, 3.06], [5.992, 4.041, 1.056], [3.998, -0.273, 5.076], [3.996, 1.158, 7.052], [5.981, 2.578, 7.014], [5.983, 3.998, 5.029], [4.008, 5.504, 1.074], [3.994, 6.82, 3.11], [6.002, 8.211, 3.019], [5.976, 9.68, 1.042], [3.997, 5.396, 5.075], [3.996, 6.792, 7.063], [5.992, 8.196, 7.004], [5.992, 9.619, 5.022], [7.993, 11.058, 9.095], [7.992, 1.231, 11.196], [2.016, 2.58, 10.997], [2.0, 3.977, 9.007], [0.001, 11.008, 13.096], [0.0, 1.213, 15.113], [2.015, 2.664, 14.998], [2.003, 4.003, 12.97], [0.002, 5.384, 9.048], [0.002, 6.795, 11.047], [2.004, 8.186, 11.008], [2.079, 9.566, 9.018], [7.992, 5.384, 13.039], [7.992, 6.881, 15.012], [1.99, 8.331, 15.008], [2.0, 9.643, 12.953], [3.997, -0.244, 9.043], [3.996, 1.16, 11.039], [5.977, 2.578, 11.0], [5.994, 3.979, 9.015], [3.996, -0.272, 13.017], [3.996, 1.214, 14.999], [5.976, 2.662, 14.99], [5.99, 4.005, 12.967], [3.996, 5.387, 9.057], [3.996, 6.781, 11.068], [5.99, 8.186, 11.008], [5.915, 9.565, 9.016], [3.996, 5.393, 13.072], [3.995, 6.898, 15.044], [6.002, 8.33, 15.01], [5.992, 9.643, 12.955], [-0.0, 0.158, 17.131], [0.0, 1.668, 18.968], [1.962, 3.071, 19.038], [1.995, 4.35, 16.96], [0.005, 0.286, 20.955], [0.028, 1.679, 22.991], [1.992, 3.081, 23.024], [1.991, 4.46, 21.057], [-0.002, 5.746, 17.13], [0.001, 7.341, 19.002], [1.99, 8.763, 19.024], [1.937, 10.049, 16.955], [0.005, 5.897, 20.989], [7.989, 7.326, 22.978], [1.989, 8.749, 23.022], [1.992, 10.154, 21.023], [3.996, 0.08, 17.127], [3.994, 1.695, 18.982], [6.028, 3.071, 19.025], [5.995, 4.349, 16.946], [3.989, 0.266, 20.982], [3.966, 1.7, 22.977], [5.996, 3.082, 23.017], [5.998, 4.485, 21.019], [3.996, 5.742, 17.151], [3.993, 7.356, 18.998], [5.999, 8.765, 19.037], [6.054, 10.045, 16.961], [3.988, 5.896, 20.981], [3.994, 7.331, 22.979], [6.0, 8.75, 23.024], [5.998, 10.165, 21.033], [0.003, 0.292, 24.966], [0.001, 1.653, 26.894], [1.965, 3.054, 27.0], [1.99, 4.473, 24.989], [0.003, 0.268, 28.85], [0.033, 1.726, 30.797], [2.052, 3.004, 30.907], [1.999, 4.496, 29.007], [0.003, 5.91, 24.97], [0.002, 7.319, 26.969], [1.989, 8.748, 27.005], [1.962, 10.183, 25.014], [0.01, 5.931, 28.977], [7.988, 7.185, 31.063], [2.002, 8.571, 30.902], [2.004, 10.161, 29.015], [3.99, 0.267, 24.964], [3.992, 1.673, 26.957], [6.023, 3.052, 26.996], [5.996, 4.497, 25.011], [3.986, 0.296, 28.966], [3.942, 1.537, 31.068], [5.921, 2.973, 30.863], [5.99, 4.535, 28.966], [3.988, 5.901, 24.965], [3.988, 7.339, 26.937], [5.996, 8.748, 27.008], [6.025, 10.188, 25.012], [3.984, 5.935, 28.926], [3.997, 7.164, 31.029], [5.988, 8.577, 30.896], [5.98, 10.175, 29.018]]}, "run_times": ["r²SCAN+rVV10 relaxation of a strained layer in VASP, 2 runs (32 atoms): 1,282 to 2,085 s each on 16 vCPUs (AMD EPYC).", "r²SCAN and HSE06 levels of a strained layer in VASP, 2 runs (32 atoms): 1,028 to 5,006 s each on 16 vCPUs (AMD EPYC).", "r²SCAN levels of a strained layer, without and with spin–orbit coupling, in VASP, 2 runs (32 atoms): 375 to 1,039 s each on 16 vCPUs (AMD EPYC).", "r²SCAN relaxation of the superlattice in VASP (128 atoms): 3,714 s on 60 vCPUs (Intel Xeon)."]}